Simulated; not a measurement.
{"material": "amorphous SiO₂/largely crystalline HfO₂ with an oxide layer of 75% Ti and 25% Dy", "family": "dipole layers between amorphous silica and largely crystalline hafnia", "design": {"dopant": "Dy", "codopant": "Ti", "share": 75}, "added_cations_1e14_per_cm2": {"Dy": 1.81, "Ti": 5.44}, "method": "Learned potentials made this structure. NEP89 quenched the two films, and PET-MAD relaxed them, and then, with every mass set to 25 u, melted the middle of the stack at 5000 K, held it at 3200 K for 4.5 ps, cooled it to 1400 K in 9 ps and then to 100 K, and relaxed it. r²SCAN in our DFT code at 500 eV (PAW, Γ point, dipole correction) then relaxed it for up to 12 steps, towards 0.12 eV/Å. Atoms tagged 0 stayed where the potentials put them, and those tagged 2 moved as one body. The undoped stacks' and crystalline oxides' values were calculated beforehand in our DFT code, with the same PAW files. A threshold shift is the vacuum step of a blank, which is the same stack with a layer of HfO₂, less this stack's. The learned potential is poor for open 4f shells, so it melted Y in place of Dy, and only the DFT relaxation tells the two apart. There Dy is trivalent, with its 4f electrons held in the core, so their levels are left out of the gap.", "check_against_measurements": "This method missed its check: for six elements, differences between mean shifts were 0.32 V off, where 0.25 was allowed and predicting no change gives 0.44. That supports a large change's direction, and not its size. The other quantities are unchecked. Measured with Dy alone, in other stacks: about −0.25 V from a 1 nm cap, of which an unknown share reached the interface (Van Elshocht et al., Journal of Vacuum Science and Technology B 27, 209, 2009). Measured with Ti alone, in other stacks: about +0.25 V for 1 nm of its oxide (Maeng et al., Applied Physics Letters 96, 082905, 2010).", "limits": "There is no silicon channel, gate metal or fixed charge, and the layer was put at the interface by hand. The potentials have no explicit long-range electrostatics. PET-MAD's energies favour large dipoles more than r²SCAN's do, so it probably exaggerates differences between layers. The slab's free faces can set its gap. The melt's height is fixed by an assumed volume for each oxide, which the added thickness mostly repeats.", "note": "This is one small glass. Its step scatters from glass to glass by 0.6 to 1.2 V, depending on the layer, so only the mean of many is a prediction. A state's shares are as our DFT code divides it among the atoms, and another division would give other shares.", "caution": "Some of these results are doubtful; see the notes after them.", "zero_of_the_shifts": "The blank only adds HfO₂ to HfO₂, which should shift nothing, yet its vacuum step lies 0.26 ± 0.05 V from that of the stack with no layer, for an unknown cause. So the zero of these shifts is unsure by about that much, and those from the blank were mostly more negative than the measured ones. This layer's mean shift is negative from the blank and positive from the stack with no layer, so the calculation doesn't show which way it moves a threshold.", "threshold_shift_of_all_cells_V": {"mean": -0.011, "standard_error": 0.064, "cells": 127, "mean_from_the_stack_with_no_layer": 0.257}, "r2SCAN": {"vacuum_step_hafnia_less_silica_eV": -3.015, "slab_gap_eV": 2.101, "highest_filled_state_shares": {"O": 0.95, "Si": 0.04, "Hf": 0.0, "Ti": 0.0, "Dy": 0.01}, "lowest_empty_state_shares": {"O": 0.21, "Si": 0.0, "Hf": 0.05, "Ti": 0.74, "Dy": 0.0}, "threshold_shift_V": 1.554, "largest_force_left_eV_per_angstrom": 0.071, "dopants": {"Dy": {"effective_coordination_number": 4.95, "oxygen_bond_angstrom": 2.242, "share_of_its_oxygens_on_Si": 0.55, "share_of_its_oxygens_on_Hf": 0.45}, "Ti": {"effective_coordination_number": 4.33, "oxygen_bond_angstrom": 1.862, "share_of_its_oxygens_on_Si": 0.25, "share_of_its_oxygens_on_Hf": 0.62}}, "Si_O_Si_bridges": 41, "oxygens_on_one_Si": 14, "O_O_bonds": 0}, "structure_from_the_learned_potentials": {"cell_angstrom": [10.5, 10.5, 29.0], "elements": "O Si O O O O O O O O O O O Si Si Si O O Si Si O O O O Si Si O Si Si O Si O Si O O O O Si O Si Si O O O Si O O O O O Si O O O O O O O Si O Si O Si O O Si Si Si Si O O O Hf O O Hf Hf O O O O O O O O O O O O Hf O O O Hf O Hf O O O O O O Hf O Hf O O Hf Hf Hf O O Hf O O O Hf Hf O O O O Hf O Hf Hf O Hf O Hf O Hf O O Hf Hf O O O Hf O O O Hf O O O O Ti Ti O O Ti O Dy Ti O O O O O Ti O O Ti Dy O", "tags": "01100111000100001100110111110001100100111000001010010110000111100011001111121122222111212221111211212221112211212222112211212122112221122211121211111111111111111111111", "positions_angstrom": [[9.02, 7.674, 6.114], [6.022, 6.461, 11.962], [3.155, 6.387, 10.742], [6.569, 7.898, 8.724], [5.704, 0.952, 7.766], [1.236, 1.886, 16.306], [10.156, 6.389, 19.569], [2.598, 1.897, 9.573], [7.184, 9.766, 6.177], [5.627, 4.313, 5.548], [6.888, 3.154, 7.433], [0.777, 2.77, 11.239], [9.786, 10.264, 6.074], [10.114, 6.482, 6.453], [3.222, 9.884, 6.395], [6.782, 3.162, 5.805], [8.705, 8.07, 10.544], [7.312, 5.7, 12.502], [4.653, 4.762, 6.814], [9.652, 3.538, 6.089], [4.889, 2.528, 12.613], [0.696, 6.773, 10.587], [3.261, 10.345, 7.947], [5.537, 2.248, 9.931], [3.254, 6.726, 12.289], [1.883, 6.157, 9.741], [1.711, 9.908, 10.175], [8.178, 4.657, 13.417], [9.175, 4.836, 8.711], [6.327, 1.685, 5.314], [5.993, 0.391, 6.242], [7.355, 10.226, 10.121], [4.827, 9.136, 12.689], [0.166, 2.249, 5.948], [3.303, 5.57, 6.39], [9.076, 3.623, 12.555], [5.41, 5.811, 7.78], [2.508, 6.942, 6.807], [6.988, 1.392, 12.039], [5.48, 1.529, 11.468], [7.804, 8.78, 9.454], [2.224, 7.022, 8.399], [3.272, 8.268, 6.314], [9.987, 6.098, 8.045], [8.67, 9.215, 6.605], [1.891, 0.118, 5.773], [3.398, 8.329, 12.46], [4.352, 3.371, 7.651], [9.147, 10.415, 12.209], [10.084, 5.055, 5.642], [0.534, 0.724, 6.477], [9.641, 4.404, 10.159], [1.067, 7.062, 6.095], [4.018, 1.454, 15.934], [4.234, 4.195, 15.194], [8.748, 9.251, 8.227], [8.274, 3.358, 5.233], [9.363, 3.619, 7.672], [5.638, 2.512, 8.239], [3.072, 3.827, 11.473], [8.13, 0.676, 11.173], [1.594, 5.168, 16.236], [9.724, 3.155, 11.143], [4.597, 10.316, 5.674], [0.81, 0.624, 8.106], [6.348, 6.304, 8.98], [2.067, 3.224, 10.349], [0.076, 0.896, 16.806], [2.168, 0.381, 8.996], [7.698, 5.417, 8.975], [2.176, 6.126, 13.363], [1.81, 4.536, 9.391], [8.533, 7.103, 15.535], [8.992, 7.499, 17.536], [7.288, 8.096, 20.157], [2.04, 0.865, 23.334], [2.037, 9.753, 18.977], [1.632, 4.946, 18.849], [3.789, 7.264, 23.766], [3.788, 10.071, 23.707], [7.287, 10.073, 23.714], [7.29, 2.014, 23.765], [3.789, 4.822, 23.712], [9.612, 1.79, 17.852], [7.733, 2.931, 19.928], [0.658, 10.049, 17.482], [9.029, 4.868, 21.758], [9.497, 4.837, 17.588], [9.038, 7.589, 21.951], [9.038, 0.867, 23.337], [5.538, 10.116, 21.753], [0.861, 0.975, 19.775], [5.729, 1.452, 18.539], [5.715, 6.809, 19.65], [1.779, 7.323, 18.118], [2.039, 6.116, 23.339], [7.067, 5.319, 19.487], [6.573, 6.557, 15.694], [9.028, 10.117, 21.752], [2.411, 2.936, 13.972], [7.287, 4.824, 23.72], [5.538, 4.868, 21.757], [5.54, 0.866, 23.338], [0.03, 3.317, 20.099], [5.866, 3.382, 18.999], [3.294, 8.507, 20.087], [3.789, 2.012, 23.764], [0.29, 3.452, 22.239], [6.066, 4.564, 15.865], [1.933, 6.725, 20.01], [2.037, 4.864, 21.756], [0.21, 7.162, 15.833], [3.791, 8.702, 22.236], [2.04, 2.337, 21.947], [5.539, 7.589, 21.953], [2.036, 10.112, 21.751], [4.994, 8.399, 16.188], [9.007, 4.684, 19.512], [0.287, 10.071, 23.704], [0.29, 7.264, 23.764], [3.561, 9.436, 17.317], [0.45, 8.707, 20.095], [0.29, 8.701, 22.234], [5.979, 8.077, 12.132], [7.289, 3.457, 22.241], [9.048, 8.403, 19.283], [7.29, 7.265, 23.767], [3.79, 3.453, 22.238], [5.174, 4.914, 17.78], [9.457, 1.356, 19.885], [0.291, 2.013, 23.763], [9.038, 6.118, 23.342], [5.541, 2.339, 21.952], [5.564, 7.608, 17.954], [3.241, 5.477, 17.602], [5.54, 6.117, 23.342], [9.039, 2.341, 21.95], [0.288, 4.822, 23.71], [8.498, 10.318, 18.955], [2.136, 2.775, 19.303], [3.902, 3.282, 20.087], [2.039, 7.586, 21.949], [9.486, 0.528, 15.618], [7.289, 8.706, 22.238], [4.65, 5.897, 12.774], [5.746, 6.054, 10.442], [9.079, 5.607, 14.375], [5.988, 10.122, 16.704], [9.526, 9.91, 13.977], [3.748, 3.785, 13.123], [3.424, 6.958, 15.955], [8.969, 1.875, 10.488], [4.446, 0.564, 17.441], [7.142, 3.863, 14.368], [7.551, 1.059, 17.147], [1.803, 6.571, 15.121], [4.82, 0.028, 11.801], [0.38, 8.968, 13.546], [4.983, 9.157, 14.301], [3.787, 6.048, 19.606], [3.049, 3.4, 17.566], [0.222, 6.16, 17.557], [8.273, 8.741, 14.557], [6.871, 3.196, 17.138], [2.778, 2.736, 15.751], [0.205, 8.723, 11.149], [3.085, 0.987, 18.757]]}, "structure_after_r2SCAN": {"cell_angstrom": [10.5, 10.5, 29.0], "elements": "O Si O O O O O O O O O O O Si Si Si O O Si Si O O O O Si Si O Si Si O Si O Si O O O O Si O Si Si O O O Si O O O O O Si O O O O O O O Si O Si O Si O O Si Si Si Si O O O Hf O O Hf Hf O O O O O O O O O O O O Hf O O O Hf O Hf O O O O O O Hf O Hf O O Hf Hf Hf O O Hf O O O Hf Hf O O O O Hf O Hf Hf O Hf O Hf O Hf O O Hf Hf O O O Hf O O O Hf O O O O Ti Ti O O Ti O Dy Ti O O O O O Ti O O Ti Dy O", "tags": "01100111000100001100110111110001100100111000001010010110000111100011001111121122222111212221111211212221112211212222112211212122112221122211121211111111111111111111111", "positions_angstrom": [[9.02, 7.674, 6.114], [6.119, 6.476, 11.909], [3.24, 6.372, 10.652], [6.569, 7.898, 8.724], [5.704, 0.952, 7.766], [1.426, 1.888, 16.127], [10.303, 6.529, 19.349], [2.654, 1.879, 9.541], [7.184, 9.766, 6.177], [5.627, 4.313, 5.548], [6.888, 3.154, 7.433], [0.867, 2.792, 11.2], [9.786, 10.264, 6.074], [10.114, 6.482, 6.453], [3.222, 9.884, 6.395], [6.782, 3.162, 5.805], [8.7, 8.039, 10.525], [7.407, 5.698, 12.421], [4.653, 4.762, 6.814], [9.652, 3.538, 6.089], [5.011, 2.554, 12.59], [0.765, 6.716, 10.624], [3.261, 10.345, 7.947], [5.596, 2.291, 9.92], [3.35, 6.759, 12.176], [1.922, 6.132, 9.716], [1.723, 9.903, 10.173], [8.307, 4.671, 13.322], [9.175, 4.836, 8.711], [6.327, 1.685, 5.314], [5.993, 0.391, 6.242], [7.389, 10.23, 10.097], [4.927, 9.172, 12.56], [0.166, 2.249, 5.948], [3.303, 5.57, 6.39], [9.182, 3.587, 12.514], [5.41, 5.811, 7.78], [2.508, 6.942, 6.807], [7.083, 1.408, 11.995], [5.575, 1.558, 11.422], [7.807, 8.767, 9.44], [2.224, 7.022, 8.399], [3.272, 8.268, 6.314], [9.987, 6.098, 8.045], [8.67, 9.215, 6.605], [1.891, 0.118, 5.773], [3.506, 8.354, 12.363], [4.352, 3.371, 7.651], [9.249, 10.433, 12.091], [10.084, 5.055, 5.642], [0.534, 0.724, 6.477], [9.685, 4.43, 10.15], [1.067, 7.062, 6.095], [4.26, 1.568, 15.762], [4.351, 4.286, 15.058], [8.748, 9.251, 8.227], [8.274, 3.358, 5.233], [9.363, 3.619, 7.672], [5.638, 2.512, 8.239], [3.207, 3.823, 11.353], [8.202, 0.699, 11.091], [1.72, 5.337, 16.066], [9.812, 3.154, 11.084], [4.597, 10.316, 5.674], [0.81, 0.624, 8.106], [6.348, 6.304, 8.98], [2.142, 3.221, 10.281], [0.211, 0.977, 16.626], [2.168, 0.381, 8.996], [7.698, 5.417, 8.975], [2.254, 6.168, 13.234], [1.853, 4.524, 9.336], [8.652, 7.175, 15.356], [9.1, 7.638, 17.333], [7.474, 8.235, 19.931], [2.221, 1.031, 23.1], [2.196, 9.895, 18.771], [1.8, 5.085, 18.666], [3.97, 7.43, 23.532], [3.97, 10.237, 23.473], [7.469, 10.239, 23.48], [7.472, 2.18, 23.531], [3.971, 4.987, 23.478], [9.768, 1.918, 17.642], [7.907, 3.065, 19.737], [0.745, 10.121, 17.332], [9.211, 5.034, 21.524], [9.656, 4.976, 17.362], [9.22, 7.755, 21.717], [9.22, 1.033, 23.103], [5.719, 10.282, 21.519], [1.002, 1.114, 19.573], [5.895, 1.556, 18.352], [5.896, 6.933, 19.47], [1.93, 7.448, 17.906], [2.221, 6.282, 23.105], [7.233, 5.44, 19.26], [6.696, 6.634, 15.519], [9.21, 10.282, 21.519], [2.518, 3.037, 13.839], [7.469, 4.99, 23.486], [5.72, 5.034, 21.524], [5.722, 1.032, 23.104], [0.188, 3.465, 19.873], [6.038, 3.482, 18.812], [3.469, 8.67, 19.873], [3.971, 2.178, 23.53], [0.472, 3.618, 22.005], [6.186, 4.656, 15.709], [2.094, 6.866, 19.792], [2.218, 5.029, 21.522], [0.327, 7.294, 15.651], [3.973, 8.867, 22.002], [2.222, 2.503, 21.713], [5.721, 7.755, 21.719], [2.218, 10.278, 21.517], [5.144, 8.494, 16.018], [9.17, 4.835, 19.28], [0.469, 10.237, 23.47], [0.472, 7.43, 23.53], [3.703, 9.543, 17.122], [0.629, 8.833, 19.884], [0.471, 8.867, 22.001], [6.077, 8.094, 12.044], [7.471, 3.623, 22.008], [9.225, 8.558, 19.044], [7.472, 7.431, 23.533], [3.972, 3.618, 22.004], [5.299, 4.984, 17.607], [9.602, 1.496, 19.669], [0.473, 2.178, 23.53], [9.22, 6.284, 23.108], [5.723, 2.505, 21.719], [5.713, 7.692, 17.771], [3.398, 5.601, 17.405], [5.722, 6.283, 23.108], [9.221, 2.506, 21.716], [0.47, 4.988, 23.476], [8.637, 10.465, 18.738], [2.284, 2.905, 19.091], [4.059, 3.42, 19.863], [2.221, 7.752, 21.715], [9.61, 0.615, 15.451], [7.47, 8.872, 22.005], [4.734, 5.94, 12.725], [5.76, 6.018, 10.431], [9.211, 5.657, 14.238], [6.156, 10.196, 16.542], [9.648, 9.966, 13.844], [3.881, 3.854, 12.992], [3.583, 7.064, 15.772], [9.048, 1.89, 10.408], [4.625, 0.654, 17.266], [7.274, 3.879, 14.277], [7.7, 1.186, 16.922], [1.94, 6.731, 14.941], [4.9, 0.062, 11.695], [0.477, 8.978, 13.426], [5.1, 9.252, 14.161], [3.952, 6.209, 19.4], [3.132, 3.529, 17.35], [0.385, 6.293, 17.332], [8.366, 8.822, 14.414], [7.046, 3.318, 16.994], [2.946, 2.79, 15.58], [0.221, 8.677, 11.08], [3.237, 1.121, 18.549]]}, "notes_on_the_results": {"known_limit": "Where our DFT code holds a lanthanide's 4f shell in the core, it uses pslibrary's PAW files with an added f projector. That projector was set by agreement with VASP, so a repeat in VASP isn't wholly independent. "}, "run_times": ["melt and quench of 2 cells with the learned potential PET-MAD, 64 runs (167 atoms): 2,048 to 5,146 s each on 4 vCPUs (AMD EPYC, Intel Xeon).", "r²SCAN relaxation in our DFT code, 127 runs (167 atoms): 100 to 1,174 s each on 16 vCPUs (AMD EPYC, Intel Xeon).", "HSE06 single point in our DFT code, 4 runs (167 atoms): 507 to 1,115 s each on 16 vCPUs (AMD EPYC, Intel Xeon)."]}